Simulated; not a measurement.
{"formula": "IrSe2", "space_group": "Pnma", "property": "relaxed structure and formation energy", "method": {"name": "r²SCAN", "program": "our DFT code", "known_error": "On compounds other than oxides and halides in our tests, it missed measured formation enthalpies by 0.06 eV per atom and volumes by 1.6% on average. Its competing phases and elements may have used any of our builds. Put on one zero, their energies agreed within 0.13 meV per atom in nine of ten, but about one magnetic run in fifty ended in another state."}, "notes": ["A learned potential took the relaxation's first steps, and DFT finished it. No distortion of lower symmetry was looked for, except any that an order of spins or orbitals brings, so the crystal may be unstable against one.", "The values with spin–orbit coupling rest on a further run, with no atom moved. All the others leave it out.", "The hull is built from a list of measured and predicted phases of these elements, in the same method. Most of those were relaxed by a learned potential and then loosely by DFT, which in a few left the potential's cell as it was.", "In our tests the cohesive energies of 22 transition metals missed by 0.4 eV per atom on average, and a compound carries its elements' errors in proportion.", "A label such as Ir1 counts that element's sites, in the structure's order.", "The formation energy is relative to fcc Ir and trigonal Se."], "caution": "Some of these results are doubtful; see the notes after them.", "structure": {"cell": {"a": 21.147, "b": 3.762, "c": 5.98}, "sites": [["Ir", "4c", 0.0764, 0.25, 0.0692], ["Ir", "4c", 0.3048, 0.25, 0.057], ["Se", "4c", 0.1223, 0.25, 0.4501], ["Se", "4c", 0.2617, 0.25, 0.6814], ["Se", "4c", 0.3614, 0.25, 0.4264], ["Se", "4c", 0.491, 0.25, 0.7236]], "relaxed_in": "r²SCAN", "before_relaxation": {"source": "a measured one from the Crystallography Open Database", "space_group": "Pnma", "cell": {"a": 20.94, "b": 3.74, "c": 5.93}, "sites": [["Ir", "4c", 0.076, 0.25, 0.073], ["Ir", "4c", 0.304, 0.25, 0.058], ["Se", "4c", 0.121, 0.25, 0.455], ["Se", "4c", 0.263, 0.25, 0.676], ["Se", "4c", 0.363, 0.25, 0.426], ["Se", "4c", 0.493, 0.25, 0.73]]}}, "values": {"formation_energy_eV_per_atom": -0.416, "energy_above_hull_meV_per_atom": 0, "cohesive_energy_eV_per_atom": 4.48, "band_gap_eV": 0.24, "gap_is_direct": false, "least_direct_gap_eV": 0.63, "density_g_per_cm3": 9.78, "volume_Å3_per_atom": 19.82, "magnetic_order": "none", "formation_energy_with_spin_orbit_eV_per_atom": -0.41, "band_gap_with_spin_orbit_eV": 0.24, "least_direct_gap_with_spin_orbit_eV": 0.6, "dimensions_of_bonding": 3, "is_polar": false, "nearest_neighbours_Å": {"Ir–Se": 2.42}, "neighbours": {"Ir1": "6 Se at 2.45 to 2.53 Å [IrSe₆ octahedron, angles 81 to 100°]", "Ir2": "6 Se (1 at 2.42, 2 at 2.46 and 3 at 2.51 Å) [IrSe₆ octahedron, angles 82 to 100°]", "Se1": "3 Ir (1 at 2.48 and 2 at 2.51 Å)", "Se2": "3 Ir (1 at 2.42 and 2 at 2.46 Å) and 1 Se at 2.60 Å", "Se3": "3 Ir (2 at 2.45 and 1 at 2.51 Å) and 1 Se at 2.60 Å", "Se4": "3 Ir (1 at 2.52 and 2 at 2.53 Å)"}, "shortest_distances_of_other_pairs_Å": {"Ir–Ir": 3.76}, "lowest_mixture_of_other_formulas": [{"formula": "Ir3Se8", "space_group": "R-3", "share_of_atoms": 0.524, "formation_energy_eV_per_atom": -0.354, "structure_is_from": "the Materials Project"}, {"formula": "Ir2Se3", "space_group": "Pbcn", "share_of_atoms": 0.476, "formation_energy_eV_per_atom": -0.332, "structure_is_by_analogy": true}], "energy_above_that_mixture_meV_per_atom": -73}, "measured": ["Measured at an unlisted temperature: a = 20.940 Å, b = 3.740 Å and c = 5.930 Å (Wyckoff, Crystal Structures, volume 1, 1963; COD 9009096). The relaxed volume is 2.4% larger. In the measured cell, the relaxed fractional coordinates put every atom within 0.06 Å of its measured place.", "Measured: optical gap 1.0 eV (298 K, approximate).", "Measured: optical gap 1.0 eV (orthorhombic, polycrystal, p-type, approximate value).", "Measured: volume 19.35 Å³/atom (diffraction)."], "notes_on_the_results": {"notes": ["With a gap as narrow as this crystal's, r²SCAN can put the wrong valley lowest, as it does in Ge.", "Through its 6 Se, Ir1 shares edges with 4 Ir, and corners with 4 Ir (Ir–Se–Ir 118 to 124°). Through its 6 Se, Ir2 shares edges with 2 Ir, and corners with 8 Ir (Ir–Se–Ir 118 to 124°).", "Only estimates put some other structures of this formula higher, so one may still be lower. They rest partly on a stored DFT result in VASP's r²SCAN, shifted by a fit to the scale of our DFT code's r²SCAN, and partly on a structure that a learned potential relaxed, and DFT didn't. Of those with another symmetry than this one, the nearest is in space group C2/m, and is estimated to lie about 25 meV per atom higher.", "The relaxed crystal is itself among the listed phases, one from the Materials Project, and the Materials Project or the COD lists a sample in its space group.", "No moments survive from a start with parallel spins.", "The band gap is indirect, from a point near k = (0, 0.15, 0.05) to the zone-boundary point k = (0, 0.5, 0.5). The least direct gap lies at a point near k = (0, 0, 0.14). Here k is in the reciprocal axes of the conventional cell.", "In r²SCAN, a gap as narrow as this crystal's is often half the real one, or less."]}, "run_times": {"relaxation_and_ground_state": ["Our DFT code, r²SCAN single point, 4 runs (24 atoms): from 18 s (30 k-points, light settings) to 32 s (30 k-points, spin-polarised, light settings) on 4 vCPUs (AMD EPYC), summing to 99 s.", "Our DFT code, r²SCAN single point, 2 runs (24 atoms): 11 s (80 k-points) and 20 s (128 k-points) on 16 vCPUs (AMD EPYC).", "Our DFT code, r²SCAN relaxation (24 atoms, 40 k-points, 8 steps): 36 s on 16 vCPUs (AMD EPYC).", "Our DFT code, r²SCAN single point with band energies, 2 runs (24 atoms, 48 k-points): 12 s (bands at 28 k-points) and 45 s (bands at 83 k-points) on 16 vCPUs.", "Our DFT code, r²SCAN single point with band energies (24 atoms, 48 k-points, bands at 7 k-points): 28 s on 4 vCPUs (AMD EPYC).", "Our DFT code, r²SCAN+SOC single point with band energies (24 atoms, 30 k-points, bands at 14 k-points): 32 s on 16 vCPUs (AMD EPYC).", "Together these used 50 vCPU-minutes."]}}